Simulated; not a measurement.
{"reaction": "AlCl2(NEtMe) → AlCl2 + NEtMe", "what": "Loss of NEtMe from dichloro(ethylmethylamido)aluminium as a radical, in the gas", "ligands": {"NEtMe": "ethylmethylamido"}, "about": "Each species is calculated as one uncharged molecule in vacuum, in its lowest form found, whatever its form in a real solid, liquid or vapour. Molecules are chosen to fill series, and some have never been made.", "series": ["Loss of NEtMe from MCl2(NEtMe) as a radical, in the gas", "Loss of X from AlCl2X as a radical, in the gas", "Loss of NEtMe from Al(NEtMe)Z2 as a radical, in the gas"], "method": {"program": "The DFT code, in Gaussian basis sets, with all electrons and scalar relativity (X2C).", "structures": "Shapes, conformers and spins were searched with the learned potential OrbMol-v2. The lowest few of each spin were then relaxed in PBE0-D3(BJ), which also gave the harmonic vibrations. That used x2c-TZVPPall on C and H, and the energies' basis on other atoms.", "energies": "Single points on those structures, each with a search for lower electronic states, in x2c-TZVPPall (quadruple zeta from K on) with added diffuse functions, and with no counterpoise correction. Open shells are unrestricted, and so is a singlet where that lowers it. Each species has the spin that is lowest in ωB97M-V, which is the main method. ωB97M(2) is a double hybrid.", "CCSD(T)": "On restricted Hartree–Fock orbitals, in x2c-TZVPPall, plus MP2's change on going to x2c-QZVPPall with added diffuse functions. Hf to Hg instead have cc-pwCVTZ-PP and cc-pwCVQZ-PP, with core potentials. The valence is correlated, with any shells just under it, and the rest is frozen. It isn't extrapolated to a complete basis.", "thermal_terms": "An ideal gas at 1 bar, of rigid rotors with PBE0-D3(BJ)'s unscaled harmonic vibrations. The entropy of modes under about 100 cm⁻¹ is damped by Grimme's formula. Only one conformer counts, so entropies and free energies of floppy molecules are rough. All the methods share these terms, and the spin–orbit shift.", "charges_and_bond_orders": "Intrinsic charges and spin populations come from the DFT code's own form of intrinsic atomic orbitals, and bond orders are Wiberg–Mayer indices in similar orbitals.", "spin_orbit_coupling": "Only degenerate radicals' first-order lowering is counted, from their PBE0 orbitals, or for a free atom from the DFT code's built-in PBE atom."}, "check_against_measurements": "This reaction counts as unchecked, as the check had too few cases like it. On 36 measured main-group bond enthalpies (nearly all to H, halogens or alkyls, and none of them to Ga or In), ωB97M-V is off by a mean of 10 kJ/mol (3.1%), and passes the marks that were set beforehand.", "check_of_the_search": "Of 139 random reactions that were searched again, with 2.5 times the effort and other random starts, 0 of 263 species and 2 of 32 saddles came out over 4 kJ/mol lower. The largest fall in a barrier was 41 kJ/mol (13%). The reaction enthalpies moved by a mean of 0.1 kJ/mol (0.04%). That leaves out 1 whose repeat hadn't ended.", "products_less_reactants": {"enthalpy_at_298_K_kJ_per_mol": {"ωB97M-V": 391.8, "PBE0-D3(BJ)": 365.5, "r²SCAN-D4": 356.3, "ωB97M(2)": 392.1, "CCSD(T)": 393.7}, "agreement": "The 5 values agree on its sign. They span 37 kJ/mol, or 10% of ωB97M-V's.", "its_parts_kJ_per_mol": {"ωB97M-V electronic energy": 405.6, "spin–orbit shift": 0.0, "PBE0-D3(BJ) zero-point energy": -15.9, "heating to 298 K": 2.1}, "PBE0-D3(BJ)_entropy_at_298_K_J_per_mol_K": 187, "ωB97M-V_Gibbs_energy_at_1_bar_kJ_per_mol": {"298 K": 336, "500 K": 297, "700 K": 260}, "D3(BJ)_dispersion's_part_of_PBE0's_value_kJ_per_mol": 12.9}, "the_broken_bond_in_PBE0-D3(BJ)": {"ligand": "NEtMe", "distances_Å": {"Al–N": 1.752}, "bond_order": 0.91, "relaxed_force_constant_N_per_m": 421, "ligand's_intrinsic_charge_e": -0.35, "ligand's_Bader_charge_e": -0.76, "electronic_energy_to_part_the_unrelaxed_fragments_kJ_per_mol": 387, "their_relaxation_afterwards_kJ_per_mol": {"the rest": 0, "the ligand": -9}}, "ceilings_on_the_rate": {"method": "A rough ceiling, as no path was searched: the equilibrium constant, times the rate at which the two products would rejoin if every collision of hard spheres 5 Å across did so, and at most kT/h. A barrier to rejoining, a change of spin or the need to line up makes the real rate lower, perhaps by powers of ten. It's the forward rate alone, in the high-pressure limit, so a small molecule at a reactor's pressure can be far slower, and a surface far faster. The rates aren't checked against measurements, and an error of 10 kJ/mol changes one 8-fold at 300 °C. The methods share their entropies, whose error can be tenfold too, and isn't in the spread.", "200 °C": {"log10_of_the_rate_per_s": {"ωB97M-V": -23.6, "PBE0-D3(BJ)": -20.7, "r²SCAN-D4": -19.7, "ωB97M(2)": -23.6, "CCSD(T)": -23.8}, "spread_across_methods_in_powers_of_ten": 4.1, "in_ωB97M-V": {"set_by": "the products' parting", "ΔH_kJ_per_mol": 390, "log10_of_the_prefactor_of_exp(−ΔH/RT)_per_s": 19.5}}, "300 °C": {"log10_of_the_rate_per_s": {"ωB97M-V": -16.1, "PBE0-D3(BJ)": -13.7, "r²SCAN-D4": -12.8, "ωB97M(2)": -16.1, "CCSD(T)": -16.3}, "spread_across_methods_in_powers_of_ten": 3.4, "in_ωB97M-V": {"set_by": "the products' parting", "ΔH_kJ_per_mol": 390, "log10_of_the_prefactor_of_exp(−ΔH/RT)_per_s": 19.4}}, "400 °C": {"log10_of_the_rate_per_s": {"ωB97M-V": -10.8, "PBE0-D3(BJ)": -8.8, "r²SCAN-D4": -8.1, "ωB97M(2)": -10.8, "CCSD(T)": -11.0}, "spread_across_methods_in_powers_of_ten": 2.9, "in_ωB97M-V": {"set_by": "the products' parting", "ΔH_kJ_per_mol": 388, "log10_of_the_prefactor_of_exp(−ΔH/RT)_per_s": 19.3}}}, "species": [{"species": "AlCl2(NEtMe)", "name": "dichloro(ethylmethylamido)aluminium", "formula": "C3H8AlCl2N", "spin": "singlet", "starts_relaxed": {"by the learned potential": 32, "by DFT, until clearly higher": 1}, "in_PBE0-D3(BJ)": {"bonds_to_the_centre": [{"ligand": "Cl", "count": 2, "distances_Å": {"Al–Cl": 2.085}, "bond_order": 0.94, "relaxed_force_constant_N_per_m": 265, "ligand's_intrinsic_charge_e": -0.37}, {"ligand": "NEtMe", "count": 1, "distances_Å": {"Al–N": 1.752}, "bond_order": 0.91, "relaxed_force_constant_N_per_m": 421, "ligand's_intrinsic_charge_e": -0.35}], "angles_degrees": {"Cl–Al–Cl": [119], "Cl–Al–N": [120]}, "centre's_charge_e": {"intrinsic": 1.08, "Bader": 2.4}, "dipole_moment_D": 2.38, "highest_filled_level_eV": -6.84, "orbital_gap_eV": 6.0, "zero_point_energy_kJ_per_mol": 300.5, "entropy_at_298_K_J_per_mol_K": 417, "strongest_harmonic_infrared_bands_[cm⁻¹,km/mol]": [[610, 177], [699, 56], [1051, 106], [1217, 84], [3000, 128]], "atoms_Å": "Al 0.000 0.000 0.000; Cl -1.113 1.007 -1.447; Cl 0.095 0.775 1.933; C 3.128 -2.164 0.328; C 1.629 -2.226 0.569; N 0.841 -1.484 -0.399; C 0.817 -2.075 -1.720; H 3.402 -2.584 -0.641; H 3.660 -2.730 1.095; H 3.479 -1.130 0.362; H 1.413 -1.839 1.568; H 1.300 -3.275 0.566; H 0.459 -3.112 -1.676; H 1.806 -2.085 -2.190; H 0.148 -1.519 -2.378"}}, {"species": "AlCl2", "name": "aluminium dichloride", "formula": "AlCl2", "spin": "doublet", "⟨S²⟩_in_ωB97M-V": 0.751, "starts_relaxed": {"by the learned potential": 8, "by DFT, until clearly higher": 3}, "in_PBE0-D3(BJ)": {"bonds_to_the_centre": [{"ligand": "Cl", "count": 2, "distances_Å": {"Al–Cl": 2.101}, "bond_order": 1.0, "relaxed_force_constant_N_per_m": 241, "ligand's_intrinsic_charge_e": -0.36}], "angles_degrees": {"Cl–Al–Cl": [119]}, "centre's_charge_e": {"intrinsic": 0.72, "Bader": 1.63}, "centre's_intrinsic_spin_population": 0.83, "dipole_moment_D": 1.49, "highest_filled_level_eV": -6.72, "orbital_gap_eV": 3.38, "zero_point_energy_kJ_per_mol": 7.0, "entropy_at_298_K_J_per_mol_K": 290, "strongest_harmonic_infrared_bands_[cm⁻¹,km/mol]": [[144, 7], [456, 46], [571, 169]], "atoms_Å": "Al 0.000 0.000 0.000; Cl 0.997 0.455 -1.792; Cl 0.917 -1.303 1.369"}}, {"species": "NEtMe", "name": "ethylmethylaminyl radical", "formula": "C3H8N", "smiles": "CC[N]C", "spin": "doublet", "⟨S²⟩_in_ωB97M-V": 0.754}], "run_times": ["search over shapes, conformers and spins, with the learned potential OrbMol-v2, 3 runs (3 to 15 atoms): 9 to 100 s each on 4 vCPUs (AMD EPYC, Intel Xeon).", "PBE0-D3(BJ) relaxations and vibrations, in the DFT code (15 atoms): 92 s on 8 vCPUs (AMD EPYC).", "single points in four functionals, with PBE0's charges and bond orders, in the DFT code (15 atoms): 61 s on 8 vCPUs (AMD EPYC).", "PBE0-D3(BJ) relaxations and vibrations, in the DFT code, 2 runs (3 to 12 atoms): 31 to 32 s each on 4 vCPUs (AMD EPYC).", "single points in four functionals, with PBE0's charges and bond orders, in the DFT code, 2 runs (3 to 12 atoms): 10 to 47 s each on 4 vCPUs (AMD EPYC).", "CCSD(T) in a triple-zeta basis, and MP2 in a quadruple-zeta one, in the DFT code (15 atoms): 223 s on 16 vCPUs (Intel Xeon).", "CCSD(T) in a triple-zeta basis, and MP2 in a quadruple-zeta one, in the DFT code (3 atoms): 8 s on 4 vCPUs (AMD EPYC).", "CCSD(T) in a triple-zeta basis, and MP2 in a quadruple-zeta one, in the DFT code (12 atoms): 94 s on 8 vCPUs (AMD EPYC).", "PBE0-D3(BJ) single points of the two unrelaxed fragments, in the DFT code (12 atoms): 7 s on 4 vCPUs (AMD EPYC)."]}